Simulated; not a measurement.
{"material": "Hf on H-terminated diamond(111)", "family": "contacts to diamond", "design": {"semiconductor": "diamond", "face": "(111)", "contact": "Hf", "termination": "H"}, "name": "Hf on H-terminated diamond(111)", "semiconductor": "diamond", "semiconductor_face": "(111)", "contact": "Hf", "contact_structure": "hcp", "contact_space_group": "P6_3/mmc", "spin": "none, so any magnetic order is left out", "terminating_element": "H", "segregated_element": null, "method": "Periodic cells of alternating semiconductor and contact, each with two interfaces and its own orientation of the contact, which takes the strain. The learned potential PET-MAD chose each cell's endings and arrangement. Our DFT code then relaxed all but the semiconductor's middle in r²SCAN (PAW, 480 eV). A barrier joins r²SCAN's Fermi level to the bulk's HSE06 band edges through the electrostatic potential in that middle, with spin–orbit coupling in the valence edge. It and the interface energy are means of the cell's two interfaces. The interface energy is against the bulk semiconductor and the strained contact, whose strain energy is the learned potential's, at the chemical potentials given, which are in the middle of any range that is left free, and against the pure element for any added atoms. That with no reservoir has each cell at the potentials that favour it least, of those that the two crystals allow. A relaxation has settled once its forces are under 0.12 eV/Å and the next step promises under 0.03 eV, or once they are under 0.35 eV/Å and two steps have gained under 0.03 eV.", "check_against_measurements": {"summary": "This method failed its comparison with measurements on such contacts. Against published hole barriers of 38 contacts on bare or terminated diamond, it was 0.62 eV off (root mean square), and 0.31 eV too high on average. The difference between two contacts or terminations was 0.66 eV off, which ties with the 0.67 eV of predicting none. Compounds and interface energies are unchecked. That comparison came before terminated faces were made to keep their order, and a rerun of most of those cases was no better. The calculated gap is 5.30 eV, against a measured 5.47 (as quoted by Baumann and Nemanich, Journal of Applied Physics 83, 2072, 1998). So these values are this method's, and aren't known to be a real contact's.", "properties": {}}, "notes": ["with one cell, the barrier is that of the arrangement found, and another search could give a different one", "every interface is clean and at 0 K; the search lets the outer 3 to 4 Å of each crystal mix, which for a reactive metal can take up most or all of the contact, as that may be only 11 Å thick", "the search is short and can miss the lowest arrangement, and the barriers have no image lowering or band bending", "the k-mesh is shifted to leave out the zone's centre, so states at a band's very edge aren't sampled; a negative barrier means that the Fermi level lies in the band, and its size is rough", "VASP supplied the band edges' small steps from the k-mesh to the true extrema, and the spin–orbit shift", "each face has one terminating atom for each of its outer atoms, and the search favoured arrangements that keep that layer on it under the contact"], "electron_barrier_eV": 4.51, "hole_barrier_eV": 0.79, "hse06_band_gap_eV": 5.3, "interface_energy_J_per_m2": 0.87, "interface_energy_with_no_reservoir_J_per_m2": 0.87, "values_are": "means over the cells", "cells_without_a_result": 0, "barrier_standard_error_eV": 0.14, "barrier_standard_error_is": "from the 0.14 eV by which such a contact's cells usually scatter", "chemical_potentials_against_the_elements_eV": {"C": 0.0, "Hf": 0.0}, "cells": [{"contact_face": "(0001)", "contact_strains_percent": [4.1, 4.1], "area_angstrom2": 38.4, "formula": "C140H14Hf24", "electron_barrier_eV": 4.51, "hole_barrier_eV": 0.79, "interface_energy_J_per_m2": 0.87, "k_mesh": [6, 6, 1], "largest_force_eV_per_angstrom": 0.348, "relaxation_settled": true, "thickest_mixed_layer_angstrom": 0.0, "contact_atoms": 24, "contact_atoms_over_3.6_angstrom_from_the_semiconductors": 24, "structure_from_the_learned_potential": {"lattice_angstrom": [[-1.259, 6.541, 0.0], [-5.035, -4.361, 0.0], [-2.818, 0.424, 39.797]], "species": ["Hf", "Hf", "Hf", "Hf", "Hf", "Hf", "Hf", "Hf", "H", "H", "H", "H", "H", "H", "H", "C", "C", "C", "C", "C", "C", "C", "C", "C", "C", "C", "C", "C", "C", "C", "C", "C", "C", "C", "C", "C", "C", "C", "C", "C", "C", "C", "C", "C", "C", "C", "C", "C", "C", "C", "C", "C", "C", "C", "C", "C", "C", "C", "C", "C", "C", "C", "C", "C", "C", "C", "C", "C", "C", "C", "C", "C", "C", "C", "C", "C", "C", "C", "C", "C", "C", "C", "C", "C", "C", "C", "C", "C", "C", "C", "C", "C", "C", "C", "C", "C", "C", "C", "C", "C", "C", "C", "C", "C", "C", "C", "C", "C", "C", "C", "C", "C", "C", "C", "C", "C", "C", "C", "C", "C", "C", "C", "C", "C", "C", "C", "C", "C", "C", "C", "C", "C", "C", "C", "C", "C", "C", "C", "C", "C", "C", "C", "C", "C", "C", "C", "C", "C", "C", "C", "C", "C", "C", "C", "C", "H", "H", "H", "H", "H", "H", "H", "Hf", "Hf", "Hf", "Hf", "Hf", "Hf", "Hf", "Hf", "Hf", "Hf", "Hf", "Hf", "Hf", "Hf", "Hf", "Hf"], "cartesian_positions_angstrom": [[-4.718, 1.321, -17.106], [-1.57, 0.232, -17.102], [-2.198, 3.504, -17.097], [-4.086, -1.949, -17.089], [-2.839, 1.676, -14.737], [-4.72, -3.786, -14.731], [-5.35, -0.481, -14.726], [-2.19, -1.58, -14.725], [-3.778, 2.182, -11.608], [-6.294, 2.175, -11.606], [-3.776, -2.18, -11.604], [-2.518, 0.004, -11.608], [-5.033, 0.003, -11.608], [-1.262, 2.179, -11.603], [-2.516, 4.36, -11.608], [-3.778, 2.181, -10.504], [-3.777, -2.18, -10.5], [-1.261, 6.541, -10.5], [-2.52, -0.0, -10.504], [-5.037, -0.001, -10.502], [-1.259, 2.178, -10.5], [-2.519, 4.36, -10.503], [-5.036, -1.454, -10.019], [-1.26, 5.086, -10.018], [-5.037, 2.907, -10.017], [-3.778, 0.727, -10.019], [-2.518, 2.906, -10.017], [-2.518, -1.454, -10.017], [-1.261, 0.724, -10.016], [-5.036, -1.454, -8.473], [-1.259, 5.088, -8.469], [-3.779, 0.727, -8.471], [-5.036, 2.905, -8.469], [-2.518, 2.906, -8.469], [-1.26, 0.726, -8.469], [-2.518, -1.455, -8.47], [-2.518, 1.451, -7.956], [-3.778, 3.633, -7.955], [-1.26, -0.728, -7.956], [-5.036, -2.907, -7.958], [-3.777, -0.728, -7.96], [-5.037, 1.452, -7.954], [-1.258, 3.633, -7.956], [-2.52, 1.452, -6.417], [-5.038, -2.908, -6.417], [-1.26, -0.728, -6.416], [-3.779, -0.727, -6.418], [-3.778, 3.632, -6.414], [-5.037, 1.452, -6.414], [-1.26, 3.634, -6.417], [-3.778, 2.178, -5.905], [-1.263, 2.181, -5.904], [-2.52, -0.002, -5.905], [-3.778, -2.181, -5.902], [-1.26, 6.54, -5.904], [-2.518, 4.36, -5.903], [-5.037, -0.002, -5.903], [-1.257, 2.179, -4.364], [-3.778, 2.178, -4.366], [-2.517, -0.002, -4.364], [-5.035, -0.003, -4.364], [-3.775, -2.182, -4.36], [-5.036, -4.363, -4.364], [-2.518, 4.359, -4.364], [-5.035, -1.456, -3.849], [-1.258, 5.085, -3.851], [-3.777, 0.725, -3.852], [-5.035, 2.903, -3.85], [-1.259, 0.726, -3.85], [-2.518, 2.904, -3.852], [-2.515, -1.456, -3.848], [-5.036, -1.454, -2.313], [-1.259, 5.088, -2.313], [-3.777, 0.727, -2.313], [-5.036, 2.907, -2.313], [-1.259, 0.727, -2.313], [-2.518, 2.907, -2.313], [-2.518, -1.454, -2.313], [-3.777, -0.727, -1.799], [-5.036, 1.454, -1.799], [-2.518, 1.454, -1.799], [-3.777, 3.634, -1.799], [-5.036, -2.907, -1.799], [-1.259, 3.634, -1.799], [-1.259, -0.727, -1.799], [-3.777, -0.727, -0.257], [-5.036, 1.454, -0.257], [-2.518, 1.454, -0.257], [-3.777, 3.634, -0.257], [-5.036, -2.907, -0.257], [-1.259, 3.634, -0.257], [-1.259, -0.727, -0.257], [-2.518, 0.0, 0.257], [-3.777, 2.18, 0.257], [-1.259, 2.18, 0.257], [-2.518, 4.361, 0.257], [-3.777, -2.18, 0.257], [-5.036, 0.0, 0.257], [-1.259, 6.541, 0.257], [-2.518, 0.0, 1.799], [-3.777, 2.18, 1.799], [-1.259, 2.18, 1.799], [-2.518, 4.361, 1.799], [-3.777, -2.18, 1.799], [-5.036, 0.0, 1.799], [-1.259, 6.541, 1.799], [-1.259, 0.727, 2.313], [-2.518, 2.907, 2.313], [-5.036, -1.454, 2.313], [-1.259, 5.088, 2.313], [-2.518, -1.454, 2.313], [-3.777, 0.727, 2.313], [-5.036, 2.907, 2.313], [-1.252, 0.725, 3.853], [-2.508, 2.907, 3.85], [-5.028, -1.452, 3.851], [-1.254, 5.09, 3.851], [-2.509, -1.452, 3.852], [-3.768, 0.728, 3.85], [-5.028, 2.908, 3.849], [-2.51, 1.456, 4.363], [-5.029, 1.453, 4.364], [-1.251, -0.728, 4.364], [-1.251, 3.637, 4.366], [-5.03, -2.906, 4.363], [-3.77, -0.726, 4.365], [-3.768, 3.633, 4.366], [-5.024, -2.908, 5.905], [-3.767, -0.726, 5.906], [-5.025, 1.452, 5.905], [-2.505, 1.455, 5.905], [-1.248, -0.725, 5.906], [-1.246, 3.634, 5.907], [-3.765, 3.632, 5.907], [-2.51, 0.001, 6.42], [-6.281, 2.181, 6.42], [-1.246, 2.181, 6.417], [-3.764, -2.18, 6.417], [-5.025, 0.001, 6.418], [-3.767, 2.178, 6.417], [-2.506, 4.359, 6.418], [-2.501, 0.002, 7.963], [-6.28, 2.179, 7.962], [-5.019, 0.0, 7.964], [-2.5, 4.36, 7.964], [-1.241, 2.182, 7.961], [-3.761, -2.178, 7.963], [-3.761, 2.183, 7.961], [-3.762, 0.729, 8.443], [-1.242, 0.729, 8.446], [-2.499, -1.453, 8.448], [-5.022, 2.907, 8.445], [-5.02, -1.452, 8.445], [-1.242, 5.088, 8.443], [-2.501, 2.905, 8.444], [-1.236, 0.735, 9.55], [-3.766, 0.722, 9.549], [-2.494, -1.456, 9.552], [-5.022, 2.912, 9.549], [-1.242, 5.084, 9.546], [-5.017, -1.449, 9.548], [-2.509, 2.899, 9.549], [-3.751, -2.621, 12.68], [-1.25, -0.422, 12.694], [-4.371, 0.667, 12.686], [-1.883, 2.821, 12.688], [-3.132, 4.293, 15.05], [-5.648, 2.112, 15.049], [-5.02, -1.16, 15.042], [-2.504, 1.022, 15.063], [-4.391, 0.657, 17.644], [-1.869, 2.842, 17.644], [-3.76, -2.611, 17.641], [-1.24, -0.433, 17.647], [-5.645, 2.113, 20.102], [-3.129, 4.289, 20.106], [-5.018, -1.16, 20.106], [-2.499, 1.024, 20.105]]}, "structure_relaxed_in_r2scan": {"lattice_angstrom": [[-1.259, 6.541, 0.0], [-5.035, -4.361, 0.0], [-2.818, 0.437, 39.709]], "species": ["Hf", "Hf", "Hf", "Hf", "Hf", "Hf", "Hf", "Hf", "H", "H", "H", "H", "H", "H", "H", "C", "C", "C", "C", "C", "C", "C", "C", "C", "C", "C", "C", "C", "C", "C", "C", "C", "C", "C", "C", "C", "C", "C", "C", "C", "C", "C", "C", "C", "C", "C", "C", "C", "C", "C", "C", "C", "C", "C", "C", "C", "C", "C", "C", "C", "C", "C", "C", "C", "C", "C", "C", "C", "C", "C", "C", "C", "C", "C", "C", "C", "C", "C", "C", "C", "C", "C", "C", "C", "C", "C", "C", "C", "C", "C", "C", "C", "C", "C", "C", "C", "C", "C", "C", "C", "C", "C", "C", "C", "C", "C", "C", "C", "C", "C", "C", "C", "C", "C", "C", "C", "C", "C", "C", "C", "C", "C", "C", "C", "C", "C", "C", "C", "C", "C", "C", "C", "C", "C", "C", "C", "C", "C", "C", "C", "C", "C", "C", "C", "C", "C", "C", "C", "C", "C", "C", "C", "C", "C", "C", "H", "H", "H", "H", "H", "H", "H", "Hf", "Hf", "Hf", "Hf", "Hf", "Hf", "Hf", "Hf", "Hf", "Hf", "Hf", "Hf", "Hf", "Hf", "Hf", "Hf"], "cartesian_positions_angstrom": [[-4.705, 1.357, -17.168], [-1.558, 0.267, -17.167], [-2.204, 3.488, -17.063], [-4.093, -1.964, -17.062], [-2.87, 1.571, -14.83], [-4.757, -3.882, -14.83], [-5.309, -0.386, -14.773], [-2.161, -1.478, -14.772], [-3.788, 2.184, -11.616], [-6.3, 2.177, -11.616], [-3.776, -2.179, -11.619], [-2.524, -0.003, -11.615], [-5.039, 0.005, -11.617], [-1.254, 2.181, -11.614], [-2.515, 4.361, -11.615], [-3.78, 2.182, -10.51], [-3.778, -2.179, -10.513], [-1.261, 6.54, -10.51], [-2.522, 0.002, -10.51], [-5.04, 0.001, -10.51], [-1.262, 2.181, -10.508], [-2.521, 4.36, -10.509], [-5.038, -1.453, -10.028], [-1.263, 5.087, -10.026], [-5.039, 2.909, -10.028], [-3.78, 0.728, -10.026], [-2.52, 2.908, -10.026], [-2.52, -1.452, -10.027], [-1.262, 0.726, -10.026], [-5.04, -1.452, -8.477], [-1.264, 5.089, -8.476], [-3.781, 0.73, -8.476], [-5.038, 2.909, -8.477], [-2.519, 2.908, -8.476], [-1.263, 0.728, -8.476], [-2.521, -1.452, -8.476], [-2.521, 1.455, -7.963], [-3.777, 3.634, -7.964], [-1.261, -0.726, -7.962], [-5.039, -2.905, -7.963], [-3.781, -0.724, -7.964], [-5.04, 1.454, -7.963], [-1.262, 3.636, -7.962], [-2.521, 1.453, -6.42], [-5.038, -2.907, -6.421], [-1.263, -0.724, -6.419], [-3.781, -0.726, -6.421], [-3.778, 3.635, -6.421], [-5.038, 1.453, -6.419], [-1.262, 3.634, -6.42], [-3.779, 2.181, -5.909], [-1.262, 2.18, -5.912], [-2.523, -0.001, -5.909], [-3.779, -2.181, -5.912], [-1.261, 6.542, -5.909], [-2.519, 4.363, -5.909], [-5.039, -0.001, -5.909], [-1.259, 2.18, -4.369], [-3.777, 2.18, -4.367], [-2.52, -0.001, -4.367], [-5.035, -0.002, -4.367], [-3.776, -2.18, -4.37], [-5.035, -4.36, -4.366], [-2.518, 4.361, -4.366], [-5.034, -1.456, -3.854], [-1.258, 5.087, -3.854], [-3.777, 0.727, -3.852], [-5.034, 2.909, -3.853], [-1.26, 0.726, -3.854], [-2.518, 2.906, -3.854], [-2.519, -1.455, -3.852], [-5.036, -1.454, -2.313], [-1.259, 5.088, -2.313], [-3.777, 0.727, -2.313], [-5.036, 2.907, -2.313], [-1.259, 0.727, -2.313], [-2.518, 2.907, -2.313], [-2.518, -1.454, -2.313], [-3.777, -0.727, -1.799], [-5.036, 1.454, -1.799], [-2.518, 1.454, -1.799], [-3.777, 3.634, -1.799], [-5.036, -2.907, -1.799], [-1.259, 3.634, -1.799], [-1.259, -0.727, -1.799], [-3.777, -0.727, -0.257], [-5.036, 1.454, -0.257], [-2.518, 1.454, -0.257], [-3.777, 3.634, -0.257], [-5.036, -2.907, -0.257], [-1.259, 3.634, -0.257], [-1.259, -0.727, -0.257], [-2.518, 0.0, 0.257], [-3.777, 2.18, 0.257], [-1.259, 2.18, 0.257], [-2.518, 4.361, 0.257], [-3.777, -2.18, 0.257], [-5.036, 0.0, 0.257], [-1.259, 6.541, 0.257], [-2.518, 0.0, 1.799], [-3.777, 2.18, 1.799], [-1.259, 2.18, 1.799], [-2.518, 4.361, 1.799], [-3.777, -2.18, 1.799], [-5.036, 0.0, 1.799], [-1.259, 6.541, 1.799], [-1.259, 0.727, 2.313], [-2.518, 2.907, 2.313], [-5.036, -1.454, 2.313], [-1.259, 5.088, 2.313], [-2.518, -1.454, 2.313], [-3.777, 0.727, 2.313], [-5.036, 2.907, 2.313], [-1.25, 0.728, 3.853], [-2.512, 2.909, 3.853], [-5.03, -1.453, 3.854], [-1.252, 5.091, 3.851], [-2.512, -1.451, 3.85], [-3.77, 0.729, 3.854], [-5.03, 2.909, 3.851], [-2.509, 1.456, 4.369], [-5.029, 1.456, 4.364], [-1.252, -0.728, 4.37], [-1.253, 3.638, 4.365], [-5.027, -2.906, 4.369], [-3.769, -0.726, 4.368], [-3.77, 3.637, 4.363], [-5.029, -2.91, 5.912], [-3.767, -0.727, 5.914], [-5.026, 1.458, 5.908], [-2.508, 1.451, 5.914], [-1.253, -0.723, 5.917], [-1.253, 3.632, 5.91], [-3.769, 3.634, 5.907], [-2.51, -0.0, 6.423], [-6.287, 2.179, 6.424], [-1.25, 2.179, 6.424], [-3.77, -2.182, 6.421], [-5.027, 0.001, 6.421], [-3.765, 2.181, 6.418], [-2.51, 4.364, 6.424], [-2.507, -0.005, 7.969], [-6.28, 2.177, 7.972], [-5.027, -0.003, 7.97], [-2.507, 4.361, 7.975], [-1.248, 2.174, 7.972], [-3.766, -2.18, 7.971], [-3.765, 2.176, 7.967], [-3.766, 0.722, 8.452], [-1.248, 0.719, 8.455], [-2.51, -1.455, 8.456], [-5.021, 2.906, 8.457], [-5.026, -1.456, 8.453], [-1.247, 5.086, 8.458], [-2.507, 2.904, 8.454], [-1.247, 0.716, 9.56], [-3.756, 0.734, 9.559], [-2.517, -1.462, 9.563], [-5.024, 2.892, 9.562], [-1.241, 5.081, 9.564], [-5.028, -1.46, 9.559], [-2.509, 2.912, 9.561], [-3.799, -2.723, 12.742], [-1.206, -0.321, 12.8], [-4.352, 0.768, 12.799], [-1.912, 2.725, 12.743], [-3.128, 4.302, 15.033], [-5.663, 2.073, 15.136], [-5.017, -1.149, 15.033], [-2.517, 0.982, 15.137], [-4.399, 0.637, 17.645], [-1.866, 2.859, 17.627], [-3.754, -2.591, 17.627], [-1.251, -0.454, 17.645], [-5.641, 2.138, 20.034], [-3.138, 4.276, 20.052], [-5.026, -1.175, 20.052], [-2.494, 1.048, 20.034]]}}], "run_times": ["structure search with the learned potential PET-MAD (178 atoms): 1,241 s on 16 vCPUs (AMD EPYC).", "r²SCAN relaxation in our DFT code (178 atoms): 311 s on 16 vCPUs (Intel Xeon).", "r²SCAN single point in our DFT code (178 atoms): 2,130 s on 16 vCPUs (Intel Xeon)."]}